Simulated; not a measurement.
{"formula": "Ba10Bi3Sb3", "space_group": "P-62m", "property": "a calculation that gave no result", "of": {"calculation": "magnetocrystalline anisotropy", "settings": {"functional": "r2SCAN", "self-consistent": false}}, "method": {"name": "magnetocrystalline anisotropy, for the crystal as relaxed in r²SCAN+rVV10", "program": "dft"}, "notes": ["The remaining notes are on the crystal's structure and ground state.", "Without spin–orbit coupling, the gap in r²SCAN+rVV10 of a compound of Pb, Bi or Po can be far wider than the real one, as it is in PbTe and Bi₂Te₃.", "r²SCAN+rVV10 can choose the wrong magnetic order, or give one to a crystal that really has none."], "caution": "The crystal's structure or ground state is in some doubt; see the notes after the results.", "structure": {"cell": {"a": 10.122, "c": 7.797}, "sites": [["Ba", "3f", 0.2548, 0, 0], ["Ba", "3g", 0.7447, 0, 0.5], ["Ba", "4h", "1/3", "2/3", 0.2531], ["Bi", "3f", 0.609, 0, 0], ["Sb", "3g", 0.3903, 0, 0.5]], "relaxed_in": "r²SCAN+rVV10", "starting_structure": "a calculated one from the Alexandria database"}, "ground_state": {"method": "r²SCAN+rVV10", "program": "dft", "energy_above_hull_meV_per_atom": 1, "magnetic_order": "ferromagnetic", "kind_of_order_is_decided_in_this_method": false}, "notes_on_the_results": {"notes": ["The anisotropy is not settled, since in r²SCAN the moments shrink to 0.06 μB or less, from 0.06 in the ground state.", "The remaining notes are on the crystal's structure and ground state.", "The magnetic order is undecided, since a rougher run with opposed spins, which are slight within the atomic spheres, ended near or below parallel spins and wasn't followed up."]}, "run_times": {"this_calculation": ["r²SCAN single point with force-theorem magnetic anisotropy, stopped by an error (16 atoms, 36 k-points, spin-polarised): 3.3 min on 16 vCPUs (AMD EPYC).", "r²SCAN single point (16 atoms, 36 k-points, spin-polarised): 48 s on 4 vCPUs (AMD EPYC).", "Together these used 55 vCPU-minutes."]}}